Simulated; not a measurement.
{"formula": "FeIn2S4", "space_group": "Fd-3m", "property": "refractive index and optical absorption", "method": {"name": "r²SCAN by independent particles, moved to HSE06's gap, without excitons, local fields, phonons or spin–orbit coupling", "program": "dft", "known_error": "Our tests don't cover a spectrum that fails its checks."}, "notes": ["HSE06 can open a false gap in a magnetic chalcogenide, pnictide or intermetallic compound of V, Cr, Fe, Co or Ni that is really a metal, or make a real gap far too wide: in one of our tests three times the measured one.", "The remaining notes are on the crystal's structure and ground state.", "r²SCAN can choose the wrong magnetic order, or give one to a crystal that really has none."], "caution": "Some of these results are doubtful; see the notes after them.", "structure": {"origin_choice": 2, "cell": {"a": 10.64}, "sites": [["Fe", "8a", 0.125, 0.125, 0.125], ["In", "16d", 0.5, 0.5, 0.5], ["S", "32e", 0.2535, 0.2535, 0.2535]], "relaxed_in": "r²SCAN", "starting_structure": "a calculated one from the Alexandria database"}, "values": {"refractive_index_at_589_nm": null, "onset_of_direct_absorption_at_1_per_μm_eV": null}, "ground_state": {"method": "r²SCAN", "program": "dft", "energy_above_hull_meV_per_atom": 16, "magnetic_order": "antiferromagnetic"}, "notes_on_the_results": {"notes": ["The unshifted direct gap is under 0.15 eV. The dipoles grow as one over that gap, and a shift doesn't shrink them, so the absorption near the edge can be far too high. So none of the figures in these notes is given as a value.", "Optical spectrum by independent particles, in the DFT code with r²SCAN, without excitons, local fields, phonons or spin–orbit coupling. Every transition is moved up by 1.53 eV, which makes the least direct gap 1.65 eV, as in HSE06. The band gap in HSE06 is 1.63 eV, and without phonons nothing is absorbed between the two.", "The transition across r²SCAN's least direct gap is forbidden or nearly so: its Kane energy 2|p|²/m is under 0.01 eV. The first one at that point whose mean Kane energy is 1 eV or more lies 2.84 eV higher.", "Averaged over polarisations, absorption reaches 1 per μm (10⁴ cm⁻¹) at 1.99 eV, which is 0.36 eV above the band gap of 1.63 eV, and 10 per μm at 2.44 eV. At 589 nm (2.10 eV) it is 3.7 per μm. Direct absorption that is under 1 per μm, but can still matter in a thick piece, begins at the least direct gap of 1.65 eV.", "Some polarisation reaches 1 per μm at 1.96 eV, and at 2.27 eV all of them do, a spread of 0.31 eV.", "Up to 9 eV, the mean ε₂, smoothed by 0.1 eV, has peaks of 2.1 at 2.5 eV and 9.9 at 6.8 eV.", "With the ions held, the mean permittivity is 6.30 in the static limit, for a long-wave index of 2.51 and a birefringence of 0.075. At 589 nm the mean refractive index is 2.85, with a birefringence of 0.355. That photon's energy lies above the direct gap, so the index there is the real part of a complex one, and can change fast with the wavelength. The mean index doesn't rise from 656 nm to 486, where it is 2.74 and 2.51, so it has no Abbe number.", "Sunlight (AM1.5G) offers 24.6 mA/cm² above the band gap of 1.63 eV, of which a film 500 nm thick on a mirror, with no reflection at its front, absorbs 14.3. With only the radiative loss of a perfect absorber with that gap, the film's efficiency would be 17.4%.", "The shift exceeds the gap that it corrects, so the strength of the absorption near the edge is uncertain. In a magnet one shift for all transitions is crude, and those within an ion's own shell, which colour many such crystals, are missing. Its magnetic order, with its orbitals, has less symmetry than the given structure, and so adds to any difference between polarisations. Domains, or warmth, would average that part out.", "The order of its spins splits polarisations that the given structure makes alike, so the spread of the onsets is unsure, and the birefringence may owe something to that order.", "The remaining notes are on the crystal's structure and ground state.", "In its magnetic order, a distortion strains the crystal by up to 1.0% and shifts atoms by up to 0.01 Å, which is averaged out in the structure that is given.", "Calculated moments can open a gap as narrow as this crystal's in one that is really a metal, as r²SCAN's do in TaSe₂, though a real gap may also be wider."]}, "run_times": {"this_property": ["HSE06 single point with band energies (28 atoms, 18 k-points, bands at 6 k-points, spin-polarised): 44 s on 32 vCPUs (AMD EPYC).", "r²SCAN single point with independent-particle optics (28 atoms, 72 k-points, 36-point k-mesh for the optics, 266 bands, k·p interpolation between the k-points, spin-polarised): 62 s on 16 vCPUs (AMD EPYC).", "r²SCAN single point with independent-particle optics (28 atoms, 72 k-points, 1 k-point for the optics, 54 empty bands, spin-polarised): 47 s on 16 vCPUs (AMD EPYC).", "Together these used 53 vCPU-minutes."]}}